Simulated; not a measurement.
{"formula": "CaS", "space_group": "Fm-3m", "property": "relaxed structure and ground state", "method": {"name": "PBE", "program": "VASP 6.6.1", "in_general": "The crystal is relaxed with density functional theory in VASP, a plane-wave PAW code, using PBE, a GGA functional, with spin. DFT starts from a learned potential's guess (PET-MAD or PET-OMat) where that lies near the starting structure, and from the starting structure too where the guess goes far. A few collinear magnetic orders are tried wherever a moment survives, and the relaxation keeps the starting symmetry unless such an order lowers it. All this is at 0 K, for perfectly ordered crystals, without zero-point energy, spin–orbit coupling, a Hubbard U or long-range dispersion forces. VASP gives the energies, forces and stresses, and our own optimiser moves the atoms and the cell, with the stress corrected for the finite cutoff."}, "values": {"volume_Å3_per_atom": 23.28, "density_g_per_cm3": 2.57, "formation_energy_eV_per_atom": -2.168, "band_gap_eV": 2.38, "least_direct_gap_eV": 3.19, "magnetic_order": "none"}, "structure": {"cell": {"a": 5.711}, "sites": [["Ca", "4a", 0, 0, 0], ["S", "4b", 0.5, 0.5, 0.5]], "relaxed_in": "PBE", "starting_structure": "a measured one from the Crystallography Open Database", "before_relaxation": {"space_group": "Fm-3m", "cell": {"a": 5.69}, "sites": [["Ca", "4a", 0, 0, 0], ["S", "4b", 0.5, 0.5, 0.5]]}}, "measured": ["Measured at an unlisted temperature: a = 5.690 Å (Wyckoff, Crystal Structures, volume 1, 1963; COD 9008606). The relaxed volume is 1.1% larger."], "notes_on_the_results": {"notes": ["Relaxed CaS: space group Fm-3m, 2 atoms in the primitive cell, 23.28 Å³ per atom, 2.57 g/cm³", "Neighbours: Ca has 6 S at 2.86 Å [CaS₆ octahedron]. S has 6 Ca at 2.86 Å.", "Formation energy: −2.168 eV per atom, from fcc Ca (space group Fm-3m) and orthorhombic S₈ (space group Fddd).", "Magnetism: no moments survive from a start with parallel spins.", "Band gap (PBE): 2.38 eV, indirect, from Γ to X. The least direct gap is 3.19 eV, at X."]}, "run_times": {"this_calculation": ["VASP, PBE single point, 2 runs (2 atoms): 7 s (5×5×5 k-mesh, spin-polarised, light settings) and 7 s (432 k-points) on 16 vCPUs (AMD EPYC).", "The learned potential PET-OMat, finite-difference Hessian to precondition DFT's relaxation (2 atoms): 13 s on 4 vCPUs (AMD EPYC).", "VASP, PBE relaxation (2 atoms, 5×5×5 k-mesh, 2 steps): 7 s on 16 vCPUs (AMD EPYC).", "VASP, PBE single point with band energies (2 atoms, 6×6×6 k-mesh, bands at 56 k-points): 10 s on 16 vCPUs (AMD EPYC).", "Together these used 9.1 vCPU-minutes."]}}